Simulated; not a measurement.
{"reaction": "ReI5 → ReI4 + I", "what": "Loss of I from rhenium pentaiodide as a radical, in the gas", "about": "Each species is calculated as one uncharged molecule in vacuum, in its lowest form found, whatever its form in a real solid, liquid or vapour. Molecules are chosen to fill series, and some have never been made.", "series": ["Loss of I from MI5 as a radical, in the gas", "Loss of X from ReX5 as a radical, in the gas", "Loss of I from ReIₙ as a radical, in the gas"], "method": {"program": "The DFT code, in Gaussian basis sets, with all electrons and scalar relativity (X2C).", "structures": "Shapes, conformers and spins were searched with the learned potential OrbMol-v2. The lowest few of each spin were then relaxed in PBE0-D3(BJ), which also gave the harmonic vibrations. That used x2c-TZVPPall on C and H, and the energies' basis on other atoms.", "energies": "Single points on those structures, each with a search for lower electronic states, in x2c-TZVPPall (quadruple zeta from K on) with added diffuse functions, and with no counterpoise correction. Open shells are unrestricted, and so is a singlet where that lowers it. Each species has the spin that is lowest in ωB97M-V, which is the main method. ωB97M(2) is a double hybrid. Its second-order term can fail badly for a partly filled d shell, above all in the first row.", "CCSD(T)": "On restricted Hartree–Fock orbitals, in x2c-TZVPPall, plus MP2's change on going to x2c-QZVPPall with added diffuse functions. Hf to Hg instead have cc-pwCVTZ-PP and cc-pwCVQZ-PP, with core potentials. The valence is correlated, with any shells just under it, and the rest is frozen. It isn't extrapolated to a complete basis.", "thermal_terms": "An ideal gas at 1 bar, of rigid rotors with PBE0-D3(BJ)'s unscaled harmonic vibrations. The entropy of modes under about 100 cm⁻¹ is damped by Grimme's formula. Only one conformer counts, so entropies and free energies of floppy molecules are rough. All the methods share these terms, and the spin–orbit shift.", "charges_and_bond_orders": "Intrinsic charges and spin populations come from the DFT code's own form of intrinsic atomic orbitals, and bond orders are Wiberg–Mayer indices in similar orbitals.", "spin_orbit_coupling": "Its shift is that of self-consistent two-component PBE0, in a triple-zeta basis with spin–orbit core potentials on heavy atoms. A light degenerate radical has its first-order lowering instead, and a free F, Cl or Br atom has its hydride's shift plus that lowering (an atom's from the DFT code's built-in PBE atom)."}, "check_against_measurements": "On 30 measured transition metals' bond enthalpies (nearly all to F, Cl or methyl, and none of them to Zr or Hf), ωB97M-V is off by a mean of 18 kJ/mol (4.8%), and passes the marks that were set beforehand. Its changes between like molecules are 23% off, and 47 of the 49 clear ones have the right sign. The other methods' mean errors are PBE0-D3(BJ) 3.7%, r²SCAN-D4 6.2%, ωB97M(2) 5.3%, CCSD(T) 3.8% on 25. CCSD(T)'s leaves out 1 case with a free Cu atom or opposed spins, withheld by a rule made after this check showed that such values can be far off.", "check_of_the_search": "Of 139 random reactions that were searched again, with 2.5 times the effort and other random starts, 0 of 263 species and 2 of 32 saddles came out over 4 kJ/mol lower. The largest fall in a barrier was 41 kJ/mol (13%). The reaction enthalpies moved by a mean of 0.1 kJ/mol (0.04%). That leaves out 1 whose repeat hadn't ended.", "doubts": ["Some of these results are doubtful; see the notes after them."], "products_less_reactants": {"enthalpy_at_298_K_kJ_per_mol": {"ωB97M-V": 104.4, "PBE0-D3(BJ)": 138.2, "r²SCAN-D4": 140.8, "ωB97M(2)": 146.6, "CCSD(T)": 133.1}, "agreement": "The 5 values agree on its sign. They span 42 kJ/mol, or 40% of ωB97M-V's.", "its_parts_kJ_per_mol": {"ωB97M-V electronic energy": 130.9, "spin–orbit shift": -25.1, "PBE0-D3(BJ) zero-point energy": -2.3, "heating to 298 K": 0.8}, "PBE0-D3(BJ)_entropy_at_298_K_J_per_mol_K": 147, "ωB97M-V_Gibbs_energy_at_1_bar_kJ_per_mol": {"298 K": 61, "500 K": 30, "700 K": 0}, "D3(BJ)_dispersion's_part_of_PBE0's_value_kJ_per_mol": 19.0}, "the_broken_bond_in_PBE0-D3(BJ)": {"ligand": "I", "distances_Å": {"Re–I": 2.653}, "bond_order": 0.85, "relaxed_force_constant_N_per_m": 130, "ligand's_intrinsic_charge_e": -0.26, "ligand's_Bader_charge_e": -0.29, "electronic_energy_to_part_the_unrelaxed_fragments_kJ_per_mol": 239, "their_relaxation_afterwards_kJ_per_mol": {"the rest": -74, "the ligand": 0}}, "ceilings_on_the_rate": {"method": "A rough ceiling, as no path was searched: the equilibrium constant, times the rate at which the two products would rejoin if every collision of hard spheres 5 Å across did so, and at most kT/h. A barrier to rejoining, a change of spin or the need to line up makes the real rate lower, perhaps by powers of ten. It's the forward rate alone, in the high-pressure limit, so a small molecule at a reactor's pressure can be far slower, and a surface far faster. The rates aren't checked against measurements, and an error of 10 kJ/mol changes one 8-fold at 300 °C. The methods share their entropies, whose error can be tenfold too, and isn't in the spread.", "200 °C": {"log10_of_the_rate_per_s": {"ωB97M-V": 5.8, "PBE0-D3(BJ)": 2.1, "r²SCAN-D4": 1.8, "ωB97M(2)": 1.2, "CCSD(T)": 2.6}, "spread_across_methods_in_powers_of_ten": 4.7, "in_ωB97M-V": {"set_by": "the products' parting", "ΔH_kJ_per_mol": 104, "log10_of_the_prefactor_of_exp(−ΔH/RT)_per_s": 17.3}}, "300 °C": {"log10_of_the_rate_per_s": {"ωB97M-V": 7.8, "PBE0-D3(BJ)": 4.7, "r²SCAN-D4": 4.5, "ωB97M(2)": 4.0, "CCSD(T)": 5.2}, "spread_across_methods_in_powers_of_ten": 3.8, "in_ωB97M-V": {"set_by": "the products' parting", "ΔH_kJ_per_mol": 103, "log10_of_the_prefactor_of_exp(−ΔH/RT)_per_s": 17.2}}, "400 °C": {"log10_of_the_rate_per_s": {"ωB97M-V": 9.2, "PBE0-D3(BJ)": 6.6, "r²SCAN-D4": 6.4, "ωB97M(2)": 5.9, "CCSD(T)": 7.0}, "spread_across_methods_in_powers_of_ten": 3.3, "in_ωB97M-V": {"set_by": "the products' parting", "ΔH_kJ_per_mol": 103, "log10_of_the_prefactor_of_exp(−ΔH/RT)_per_s": 17.2}}}, "species": [{"species": "ReI5", "name": "rhenium pentaiodide", "formula": "I5Re", "spin": "triplet", "⟨S²⟩_in_ωB97M-V": 2.037, "spins_tried": ["singlet", "triplet"], "electronic_energies_of_other_low_spins_over_this_one_kJ_per_mol": {"broken-symmetry singlet (a mixture of spins, with ⟨S²⟩ = 1.01 in ωB97M-V)": {"ωB97M-V": 30.5, "PBE0-D3(BJ)": 27.7, "r²SCAN-D4": 25.5, "ωB97M(2)": 22.9}}, "starts_relaxed": {"by the learned potential": 34, "by DFT, until clearly higher": 11}, "in_PBE0-D3(BJ)": {"bonds_to_the_centre": [{"ligand": "I", "count": 2, "distances_Å": {"Re–I": 2.653}, "bond_order": 0.85, "relaxed_force_constant_N_per_m": 130, "ligand's_intrinsic_charge_e": -0.26}, {"ligand": "I", "count": 3, "distances_Å": {"Re–I": 2.561}, "bond_order": 1.03, "relaxed_force_constant_N_per_m": 179, "ligand's_intrinsic_charge_e": -0.05}], "angles_degrees": {"I–Re–I": [90, 120, 180]}, "centre's_charge_e": {"intrinsic": 0.67, "Bader": 1.03}, "centre's_intrinsic_spin_population": 1.71, "dipole_moment_D": 0.01, "highest_filled_level_eV": -7.02, "orbital_gap_eV": 2.49, "zero_point_energy_kJ_per_mol": 8.6, "entropy_at_298_K_J_per_mol_K": 483, "strongest_harmonic_infrared_bands_[cm⁻¹,km/mol]": [[191, 61], [227, 39]], "atoms_Å": "Re 0.000 0.000 0.000; I -0.143 -1.396 -2.252; I -2.070 -1.220 0.889; I 2.335 -0.954 0.443; I -0.261 2.172 -1.331; I 0.142 1.398 2.250"}}, {"species": "ReI4", "name": "rhenium tetraiodide", "formula": "I4Re", "spin": "quartet", "⟨S²⟩_in_ωB97M-V": 3.787, "spins_tried": ["doublet", "quartet"], "electronic_energies_of_other_low_spins_over_this_one_kJ_per_mol": {"doublet": {"ωB97M-V": 17.9, "PBE0-D3(BJ)": 18.5, "r²SCAN-D4": 16.0, "ωB97M(2)": 2.8}}, "starts_relaxed": {"by the learned potential": 34, "by DFT, until clearly higher": 10}, "in_PBE0-D3(BJ)": {"bonds_to_the_centre": [{"ligand": "I", "count": 4, "distances_Å": {"Re–I": 2.559}, "bond_order": 1.03, "relaxed_force_constant_N_per_m": 188, "ligand's_intrinsic_charge_e": -0.17}], "angles_degrees": {"I–Re–I": [96, 117]}, "centre's_charge_e": {"intrinsic": 0.67, "Bader": 0.96}, "centre's_intrinsic_spin_population": 2.46, "dipole_moment_D": 0.0, "highest_filled_level_eV": -6.32, "orbital_gap_eV": 2.45, "zero_point_energy_kJ_per_mol": 6.3, "entropy_at_298_K_J_per_mol_K": 449, "strongest_harmonic_infrared_bands_[cm⁻¹,km/mol]": [[211, 37], [237, 28]], "atoms_Å": "Re 0.000 0.000 0.000; I -2.533 -0.363 -0.043; I 1.024 0.683 2.244; I 0.048 1.756 -1.862; I 1.461 -2.073 -0.340"}}, {"species": "I", "name": "iodine atom", "formula": "I", "smiles": "[I]", "spin": "doublet", "⟨S²⟩_in_ωB97M-V": 0.753}], "notes_on_the_results": {"doubts": ["ωB97M-V's reaction energy is 29 kJ/mol below CCSD(T)'s 160 (both electronic), so the main value is unsure.", "In ωB97M-V the doublet of ReI4 is only 18 kJ/mol higher, which is too little to be sure of its spin."]}, "run_times": ["search over shapes, conformers and spins, with the learned potential OrbMol-v2, 2 runs (5 to 6 atoms): 27 to 37 s each on 4 vCPUs (AMD EPYC).", "PBE0-D3(BJ) relaxations and vibrations, in the DFT code, 2 runs (5 to 6 atoms): 12,449 to 22,703 s each on 8 vCPUs (AMD EPYC).", "single points in four functionals, with PBE0's charges and bond orders, in the DFT code, 4 runs (5 to 6 atoms): 274 to 1,430 s each on 8 vCPUs (AMD EPYC).", "PBE0-D3(BJ) relaxations and vibrations, in the DFT code (1 atoms): 6 s on 4 vCPUs (AMD EPYC).", "single points in four functionals, with PBE0's charges and bond orders, in the DFT code (1 atoms): 7 s on 4 vCPUs (AMD EPYC).", "PBE0 single points without and with spin–orbit coupling, in the DFT code, 2 runs (5 to 6 atoms): 185 to 275 s each on 8 vCPUs (AMD EPYC, Intel Xeon).", "CCSD(T) in a triple-zeta basis, and MP2 in a quadruple-zeta one, in the DFT code, 2 runs (5 to 6 atoms): 91 to 329 s each on one H200.", "PBE0 single points without and with spin–orbit coupling, in the DFT code (1 atoms): 4 s on 4 vCPUs (AMD EPYC).", "CCSD(T) in a triple-zeta basis, and MP2 in a quadruple-zeta one, in the DFT code (1 atoms): 5 s on 4 vCPUs (AMD EPYC).", "PBE0-D3(BJ) single points of the two unrelaxed fragments, in the DFT code (5 atoms): 156 s on 8 vCPUs (Intel Xeon)."]}